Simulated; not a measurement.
{"formula": "Ca4Si2O7F2", "space_group": "P2_1/c", "property": "refractive index and optical absorption", "method": {"name": "r²SCAN by independent particles, moved to HSE06's gap, without excitons, local fields, phonons or spin–orbit coupling", "program": "dft", "known_error": "In our tests on 54 crystals with direct gaps over 1.2 eV, it missed the refractive index measured below the gap by 3% on average, while Abbe numbers were about a quarter too high, and absorption near the edge was often only half the measured."}, "notes": ["The onsets share the error of HSE06's gap. In our tests on 19 crystals other than halides to which it gave over 6 eV, HSE06 missed the measured gap, mostly an edge of absorption, by 0.65 eV on average, and was usually too narrow.", "The remaining notes are on the crystal's structure and ground state.", "The gap in r²SCAN is typically 20 to 30% too narrow, by our tests."], "structure": {"cell": {"a": 7.524, "b": 10.527, "c": 10.88, "beta": 109.5}, "sites": [["Ca", "4e", 0.0296, 0.0847, 0.3159], ["Ca", "4e", 0.1639, 0.6326, 0.586], ["Ca", "4e", 0.3298, 0.1351, 0.9239], ["Ca", "4e", 0.4703, 0.5964, 0.2007], ["Si", "4e", 0.227, 0.194, 0.6326], ["Si", "4e", 0.3477, 0.6918, 0.8778], ["O", "4e", 0.0887, 0.2358, 0.4904], ["O", "4e", 0.2184, 0.0467, 0.67], ["O", "4e", 0.2291, 0.2187, 0.2559], ["O", "4e", 0.2209, 0.7195, 0.2599], ["O", "4e", 0.3024, 0.5447, 0.8374], ["O", "4e", 0.3612, 0.7324, 0.0242], ["O", "4e", 0.4363, 0.2292, 0.6209], ["F", "4e", 0.0748, -0.0005, 0.8968], ["F", "4e", 0.4274, 0.505, 0.6003]], "relaxed_in": "r²SCAN", "starting_structure": "a measured one from the Crystallography Open Database"}, "values": {"refractive_index_at_long_wavelengths": 1.61, "electronic_permittivity": 2.59, "refractive_index_at_589_nm": 1.62, "birefringence_at_long_wavelengths": 0.009, "birefringence_at_589_nm": 0.01, "abbe_number": 67, "onset_of_direct_absorption_at_1_per_μm_eV": 7.01, "onset_above_band_gap_eV": 0.56, "onset_of_direct_absorption_at_10_per_μm_eV": 7.86, "direct_absorption_at_589_nm_per_μm": 0, "efficiency_of_an_ideal_solar_cell_0.5_μm_thick_by_direct_absorption_percent": 0.0}, "measured": ["Measured: refractive index 1.595 (cuspidine, at 589 nm, single listed index)."], "ground_state": {"method": "r²SCAN", "program": "dft", "energy_above_hull_meV_per_atom": 0, "magnetic_order": "none"}, "notes_on_the_results": {"notes": ["Every transition is moved up by 1.08 eV, which makes the least direct gap 6.55 eV, as in HSE06. The band gap in HSE06 is 6.45 eV, and without phonons nothing is absorbed between the two.", "The transition across r²SCAN's least direct gap, at Γ, is weak: its Kane energy 2|p|²/m is 0.19 eV, as a mean over polarisations. That is summed over the 3 transitions within about 0.03 eV of the lowest. The first transition at that point whose mean Kane energy is 1 eV or more lies 0.83 eV higher.", "Direct absorption that is under 1 per μm, but can still matter in a thick piece, begins at the least direct gap of 6.55 eV.", "Some polarisation reaches 1 per μm at 6.91 eV, and at 7.05 eV all of them do, a spread of 0.14 eV. The first polarisation lies along b and the last at 4° from a, 90° apart.", "Up to 14 eV, the mean ε₂, smoothed, has peaks of 2.9 at 10.0 eV and 3.0 at 12.8 eV."]}, "run_times": {"this_property": ["HSE06 single point with band energies (60 atoms, 6 k-points, bands at 6 k-points): 51 s on 32 vCPUs (AMD EPYC).", "r²SCAN single point with independent-particle optics, 2 runs (60 atoms, 24 k-points): 43 s (1 k-point for the optics, 191 empty bands) and 31 min (255 empty bands) on 16 vCPUs (AMD EPYC).", "Together these used 8.8 vCPU-hours."]}}